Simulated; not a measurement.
{"formula": "CoCrO4", "space_group": "Pnma", "property": "orbital make-up of the electronic states", "method": {"name": "r²SCAN+U (U = 2.3 eV on Co and 1 eV on Cr), with Löwdin's projections of the states", "program": "our DFT code", "known_error": "In our tests on eleven compounds of Cr to Ni, VASP's U, which acts on other orbitals than our DFT code's, gave the d states 1 to 9 points more of the valence edge, in one made the lowest empty state another band's, and moved the d states' centre up by up to 0.4 eV and the anion's p down by up to 0.6 in the five where those were compared, while another choice of orbitals often changes a share by 10 to 60% of itself."}, "notes": ["Our DFT code projects the states on free atoms' orbitals, made orthogonal by Löwdin's method, and our own script averages over energy, so counts and shares are approximate.", "A shell's centre is the mean energy of the middle 80% of its filled states, over all its element's atoms, and its marks are the means around their 10% and 90% points. Its count includes its share of the bonds, so a formally empty shell has one too.", "What a shell has below the lowest energy that is counted, as in the 2s bands of N, O and F, is left out, so its count can be short.", "Energies are from the valence-band top, and states are counted down to −12 eV. A shell may have gaps between its marks, so its centre is a mean and needn't be a level. Weight in a distant band can pull a mark far out, and the centre too.", "The U lowers the filled states of the shell that it acts on and raises the empty ones, so these figures depend on its size.", "The shares of the highest filled and the lowest empty state are means over any states that are degenerate with them. Those within 0.3 eV can differ, since a flatter band nearby can outweigh that state.", "The rest of the states lies in shells that aren't named, such as most elements' outer s, or in no orbital, as between the atoms. Most metals' empty p shells aren't projected on, so their neighbours' counts and shares take in part of that weight.", "The remaining notes are on the crystal's structure and ground state.", "In our tests on oxides, the gap in r²SCAN with a U missed measured ones by 0.5 eV on average, and was about as often too wide as too narrow.", "r²SCAN+U can choose the wrong magnetic order, or give one to a crystal that really has none."], "caution": "The crystal's structure or ground state is in some doubt; see the notes after the results.", "structure": {"cell": {"a": 10.203, "b": 5.98, "c": 4.904}, "sites": [["Co", "4c", 0.2227, 0.25, 0.0653], ["Cr", "4c", 0.4088, 0.25, 0.6271], ["O", "4c", 0.0668, 0.25, 0.8202], ["O", "4c", 0.384, 0.25, 0.3023], ["O", "8d", 0.1651, 0.5297, 0.2697]], "relaxed_in": "r²SCAN+U (U = 2.3 eV on Co and 1 eV on Cr)", "starting_structure": "a calculated one from the Materials Project"}, "values": {"filled_shells": {"Co 3d": {"electrons_per_atom": 7.1, "centre_eV": -2.87, "lower_mark_eV": -5.6, "upper_mark_eV": -0.5}, "Cr 3d": {"electrons_per_atom": 3.9, "centre_eV": -4.69, "lower_mark_eV": -5.9, "upper_mark_eV": -2.6}, "O 2p": {"electrons_per_atom": 4.8, "centre_eV": -3.35, "lower_mark_eV": -5.6, "upper_mark_eV": -1.2}}, "shares_within_0.3_eV_of_the_valence_band_top_percent": {"Co 3d": 58, "O 2p": 39, "Cr 3d": 2, "the rest": 1}, "shares_within_0.3_eV_of_the_conduction_band_bottom_percent": {"Cr 3d": 55, "O 2p": 31, "Co 3d": 5, "the rest": 9}, "shares_of_the_highest_filled_state_percent": {"Co 3d": 58, "O 2p": 40, "Cr 3d": 1, "the rest": 1}, "shares_of_the_lowest_empty_state_percent": {"Cr 3d": 56, "O 2p": 28, "Co 3d": 5, "the rest": 12}}, "ground_state": {"method": "r²SCAN+U", "program": "our DFT code", "energy_above_hull_meV_per_atom": 63, "magnetic_order": "antiferromagnetic"}, "notes_on_the_results": {"notes": ["The remaining notes are on the crystal's structure and ground state.", "The crystal lies 63 meV per atom above another structure of this formula, a measured one (COD 1008104) in space group Cmcm.", "The electrons with a U may settle in several states, and this is the lowest that a search found in this cell."]}, "run_times": {"this_property": ["Our DFT code, r²SCAN+U single point with density of states (24 atoms, 75 k-points, 720-point k-mesh for the density of states, spin-polarised): 2.0 min on 16 vCPUs (AMD EPYC)."]}}